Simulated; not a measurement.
{"formula": "Y2Pt9In", "space_group": "P4/mmm", "property": "orbital make-up of the electronic states", "method": {"name": "r²SCAN, with Löwdin's projections of the states", "program": "our DFT code", "known_error": "In our tests on 61 crystals, our DFT code and VASP agreed within 0.05 eV on a centre and 1 point on a share nine times in ten, but another choice of orbitals often changes a share by 10 to 60% of itself, and typically moves a centre by 0.1 eV, or by 0.3 for an early metal's d and 0.7 for a metal's p."}, "notes": ["Our DFT code projects the states on free atoms' orbitals, made orthogonal by Löwdin's method, and our own script averages over energy, so counts and shares are approximate.", "A shell's centre is the mean energy of the middle 80% of its filled states, over all its element's atoms, and its marks are the means around their 10% and 90% points. Its count includes its share of the bonds, so a formally empty shell has one too.", "Energies are from the Fermi level, and states are counted down to −12 eV, or −17 for Y 4d, In 5s and In 5p. A shell may have gaps between its marks, so its centre is a mean and needn't be a level. Weight in a distant band can pull a mark far out, and the centre too.", "Densities of states are of both spins, and are converged to about 5%, except beside narrow peaks and in dips. Those at the Fermi level are averaged over about 0.1 eV, so beside a steep edge they take in its tail.", "The rest of the states lies in shells that aren't named, such as most elements' outer s, or in no orbital, as between the atoms. Most metals' empty p shells aren't projected on, so their neighbours' counts and shares take in part of that weight.", "The d shell of Y is wide enough to take in part of the neighbours' states, so its weight in the filled states and at the Fermi level can be too high.", "These states are calculated without spin–orbit coupling, which would split In 5p and Pt 5d."], "structure": {"cell": {"a": 4.076, "c": 12.174}, "sites": [["Y", "2g", 0, 0, 0.3311], ["Pt", "1c", 0.5, 0.5, 0], ["Pt", "2e", 0, 0.5, 0.5], ["Pt", "2h", 0.5, 0.5, 0.33], ["Pt", "4i", 0, 0.5, 0.1614], ["In", "1a", 0, 0, 0]], "relaxed_in": "r²SCAN", "starting_structure": "a calculated one from the Alexandria database"}, "values": {"filled_shells": {"Y 4d": {"electrons_per_atom": 2.2, "centre_eV": -3.35, "lower_mark_eV": -5.6, "upper_mark_eV": -0.7}, "Pt 5d": {"electrons_per_atom": 9.0, "centre_eV": -3.05, "lower_mark_eV": -5.1, "upper_mark_eV": -1.0}, "In 5s": {"electrons_per_atom": 1.2, "centre_eV": -6.22, "lower_mark_eV": -9.1, "upper_mark_eV": -0.7}, "In 5p": {"electrons_per_atom": 2.0, "centre_eV": -4.75, "lower_mark_eV": -7.3, "upper_mark_eV": -1.5}}, "states_at_the_fermi_level_per_eV_per_atom": 0.73, "mean_states_per_eV_per_atom_in_ranges_from_the_fermi_level": {"−1.5 to 0 eV": 0.87, "−0.3 to 0 eV": 0.87, "0 to 0.3 eV": 0.54, "0 to 1.5 eV": 0.2}, "shares_at_the_fermi_level_percent": {"Pt 5d": 81, "Y 4d": 5, "In 5p": 2, "In 5s": 1, "the rest": 11}, "states_at_the_fermi_level_per_eV_per_atom_of_its_element": {"Y 4d": 0.23, "Pt 5d": 0.79, "In 5s": 0.098, "In 5p": 0.15}}, "ground_state": {"method": "r²SCAN", "program": "our DFT code", "energy_above_hull_meV_per_atom": 4, "magnetic_order": "none"}, "notes_on_the_results": {"notes": ["Within 1.5 eV of the Fermi level the density of states, per eV and atom and averaged over about 0.1 eV, is highest (1.25) at the lower end of that range. Within 1.5 eV of the Fermi level it is lowest (0.067) at +0.70 eV."]}, "run_times": {"this_property": ["Our DFT code, r²SCAN single point with density of states (12 atoms, 243 k-points, 1,536-point k-mesh for the density of states): 21 s on 16 vCPUs (AMD EPYC)."]}}